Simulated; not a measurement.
{"formula": "RbNaNpO4", "space_group": "I4mm", "property": "effective masses", "method": {"name": "r²SCAN without spin–orbit coupling or phonons, as the bare bands' conductivity masses, averaged over each edge's carriers at 300 K", "program": "The DFT code and BoltzTraP2 26.3.1"}, "notes": ["A carrier's mass is the harmonic mean over directions.", "The distance to the next band is the least at one k-point, among the states within 0.1 eV of the edge.", "The moments are held in their order, which a real crystal may have lost at 300 K. Another order, even of nearly the same energy, can halve or double a heavy mass.", "Values are capped at 50 mₑ. A heavier mass is only rough, and the interpolation's noise can make it far too light.", "In reality an actinide's 5f bands are much changed by spin–orbit coupling and by correlation, which are left out, so the figures for any edge that is made of them are only a rough guide.", "The remaining notes are on the crystal's structure and ground state.", "A partly filled 5f shell has several states in r²SCAN, and a calculation can end in one that is up to 0.1 eV per atom above the lowest, with another gap and another ranking of the magnetic orders.", "The ground state's moments on neptunium are the spins alone, without the orbital moments that spin–orbit coupling brings. The real moments on neptunium, and their order, may be quite different, or they may vanish.", "r²SCAN puts the filled 5f levels of neptunium too high and the empty ones too low, so the real gap may be much wider than r²SCAN's, as it was by 1.5 to 2 eV in our tests of three dioxides.", "With spin–orbit coupling a gap in r²SCAN is usually too narrow, so it needn't be nearer the real one than the gap without.", "r²SCAN can choose the wrong magnetic order, or give one to a crystal that really has none."], "caution": "Some of these results are doubtful; see the notes after them.", "structure": {"cell": {"a": 4.321, "c": 13.677}, "sites": [["Rb", "2a", 0, 0, 0], ["Na", "2a", 0, 0, 0.2667], ["Np", "2a", 0, 0, 0.6623], ["O", "2a", 0, 0, 0.5243], ["O", "2a", 0, 0, 0.7997], ["O", "4b", 0, 0.5, 0.1664]], "relaxed_in": "r²SCAN", "starting_structure": "a calculated one from the Alexandria database"}, "values": {"electron_mass_mₑ": 2.3, "electron_masses_by_direction_mₑ": {"in the ab plane": 1.6, "along c": "over 50"}, "electron_density_of_states_mass_mₑ": 7.4, "effective_density_of_conduction_states_at_300_K_per_cm3": 5e+20, "distance_to_the_next_conduction_band_of_its_spin_eV": 0.0, "hole_mass_mₑ": "over 50", "hole_masses_by_direction_mₑ": {"in the ab plane": "over 50", "along c": "over 50"}, "hole_density_of_states_mass_mₑ": 42, "effective_density_of_valence_states_at_300_K_per_cm3": 6.8e+21, "distance_to_the_next_valence_band_of_its_spin_eV": 0.53}, "ground_state": {"method": "r²SCAN", "program": "dft", "energy_above_hull_meV_per_atom": 65, "magnetic_order": "antiferromagnetic"}, "notes_on_the_results": {"notes": ["Electrons: 1.55 mₑ in the ab plane and 41000 along c, with a harmonic mean of 2.32. Their density-of-states mass, with all bands and valleys, is 7.35 mₑ. Two bands of one spin meet at the edge, to within 5 meV.", "Holes: 2800 mₑ in the ab plane and over 100000 along c, with a harmonic mean of 4200. Their density-of-states mass, with all bands and valleys, is 41.8 mₑ. At the edge's own wavevector, the next band of its spin lies 0.95 eV lower. Among the states within 0.1 eV of the edge, that vertical distance falls to about 0.53 eV.", "The gap of these bands, 1.63 eV, is well under HSE06's, 3.64, so their edges may be other states than the real ones, or have other shapes.", "The magnetic cell is twice as large as the crystal's primitive cell. That folds the bands, so the next band can be the same one, brought from another wavevector."], "on_the_method": {"known_error": "We have no test on magnets or on bands as narrow as its holes', whose masses depend strongly on the functional, and whose real carriers often hop as small polarons."}}, "run_times": {"this_property": ["r²SCAN single point with band energies, 6 runs (14 atoms, 144 k-points, spin-polarised): from 30 s (bands at 1 k-point) to 3.0 min (bands at 320 k-points) on 16 vCPUs, summing to 7.9 min.", "BoltzTraP2, band interpolation and Boltzmann transport (14 atoms, 8 bands, 446 irreducible k-points): 6 s on 4 vCPUs (AMD EPYC).", "Together these used 2.1 vCPU-hours."]}}